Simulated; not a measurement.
{"formula": "MgO", "space_group": "Fm-3m", "property": "core-level binding energy in X-ray photoemission", "of": {"line": "Mg 2p3/2"}, "method": {"name": "HSE06 without the valence electrons' spin–orbit coupling, with a core electron taken out of one atom in a supercell of 54 atoms, and the valence electrons relaxed (ΔSCF)", "program": "dft", "known_error": "In our tests without moments, this calculation in HSE06 missed 25 measured lines of B to Ti by 0.45 eV on average, mostly on the low side."}, "notes": ["The hole leaves the supercell charged. The DFT code adds 0.87 eV for its periodic images, with the electrons' permittivity of 3.0 that it gives in r²SCAN.", "Counted from the valence band's top, an energy tells as much of that top as of the atom's charge, and a spectrum that is counted from the Fermi level would lie higher.", "The energies are the calculation's own, with no measured line to set their scale. In the supercell, the DFT code's search for a lower state of the electrons was off. Satellites, vibrations and surfaces are left out.", "The remaining notes are on the crystal's structure and ground state.", "The gap in r²SCAN is typically 20 to 30% too narrow, by our tests."], "caution": "The crystal's structure or ground state is in some doubt; see the notes after the results.", "structure": {"cell": {"a": 4.204}, "sites": [["Mg", "4a", 0, 0, 0], ["O", "4b", 0.5, 0.5, 0.5]], "relaxed_in": "r²SCAN", "starting_structure": "a measured one from the Crystallography Open Database"}, "values": {"binding_energy_from_the_valence_band_top_eV": 46.82, "counted_from": "the valence band's top"}, "ground_state": {"method": "r²SCAN", "program": "dft", "energy_above_hull_meV_per_atom": 0, "magnetic_order": "none"}, "notes_on_the_results": {"notes": ["The same calculation in plain r²SCAN gives 48.96 eV. Part of that difference is the core's own, and alike in all of the element's crystals.", "The remaining notes are on the crystal's structure and ground state.", "Learned potentials relaxed some other structures of this formula and put them higher, and DFT didn't calculate them, so one may still be lower."]}, "run_times": {"this_property": ["HSE06 single point (2 atoms, 6×6×6 k-mesh): 3 s on 16 vCPUs (AMD EPYC).", "r²SCAN DFPT permittivity and Born charges with their ground state (2 atoms, 8×8×8 k-mesh, 8×8×8 k-mesh for the density and further k-points of its own for the field's response): 3 s on 4 vCPUs (AMD EPYC).", "pydefect, image-charge correction: 1 s on 4 vCPUs (AMD EPYC).", "HSE06 ΔSCF core-level binding energy from a ground state and a spin-polarised core-hole run (54 atoms, 2×2×2 k-mesh): 3.8 min on 16 vCPUs (AMD EPYC).", "r²SCAN single point (2 atoms, 6×6×6 k-mesh): 3 s on 4 vCPUs (AMD EPYC).", "r²SCAN ΔSCF core-level binding energy from a ground state and a spin-polarised core-hole run (54 atoms, 2×2×2 k-mesh): 16 s on 16 vCPUs (AMD EPYC).", "Together these used 66 vCPU-minutes."]}}